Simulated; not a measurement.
{"formula": "Tl2SrCuBr5", "space_group": "Cmc2_1", "property": "electric field gradients and quadrupole couplings", "method": {"name": "r²SCAN+rVV10", "program": "dft", "known_error": "In our tests on 74 crystals, 83 quadrupole couplings of various elements lay typically 10% from the measured ones, and within 25% four times in five, though small ones can be far off."}, "notes": ["The gradients are for atoms at rest. Vzz is the tensor's principal value of largest size. A coupling is the size of eQVzz/h, for the isotope's tabulated quadrupole moment Q (Stone, IAEA, INDC(NDS)-0833, 2021). A site's number counts its element's sites in the structure's order.", "Spin–orbit coupling is left out, which can move the gradients at and beside Tl. In our tests it moved some heavy elements' by next to nothing, and Bi's in Bi₂Se₃ by over half.", "We haven't compared a gradient at Tl1 and Tl2 with measurement, so the known error doesn't cover it.", "The remaining notes are on the crystal's structure and ground state.", "r²SCAN binds monovalent Cu in halides too weakly against divalent Cu and the metal, by 0.3 to 0.5 eV for each Cu atom in our tests against measurement. So it makes the real CuCl, CuBr and CuI unstable, and halides with less Cu too stable.", "r²SCAN+rVV10 puts Cu's and Ag's filled d levels too high, so such a compound's gap is typically 1 to 2 eV too narrow, and can close.", "With spin–orbit coupling a gap in r²SCAN+rVV10 is usually too narrow, so it needn't be nearer the real one than the gap without."], "caution": "Some of these results are doubtful; see the notes after them.", "structure": {"cell": {"a": 4.343, "b": 18.821, "c": 13.592}, "sites": [["Tl", "4a", 0, 0.1106, 0], ["Tl", "4a", 0, 0.1199, 0.3462], ["Sr", "4a", 0, 0.19, 0.659], ["Cu", "4a", 0, 0.4466, 0.2746], ["Br", "4a", 0, 0.0296, 0.6871], ["Br", "4a", 0, 0.2958, 0.0074], ["Br", "4a", 0, 0.3155, 0.3157], ["Br", "4a", 0, 0.3496, 0.6717], ["Br", "4a", 0, 0.4927, 0.9311]], "relaxed_in": "r²SCAN+rVV10", "starting_structure": "a calculated one from the Alexandria database"}, "values": {"sites": {"Tl1": {"Vzz_1e21_V_per_m2": 7.31, "asymmetry": 0.38}, "Tl2": {"Vzz_1e21_V_per_m2": 7.01, "asymmetry": 0.1}, "Sr": {"Vzz_1e21_V_per_m2": 1.73, "asymmetry": 0.71, "isotope": "87Sr", "quadrupole_coupling_size_MHz": 12.7, "highest_NQR_line_MHz": 2.03}, "Cu": {"Vzz_1e21_V_per_m2": 1.79, "asymmetry": 0.66, "Vzz_axis": "at 89° to its shortest bond (to Br)", "isotope": "63Cu", "quadrupole_coupling_size_MHz": 9.52, "highest_NQR_line_MHz": 5.09}, "Br1": {"Vzz_1e21_V_per_m2": 15.1, "asymmetry": 0.36, "isotope": "79Br", "quadrupole_coupling_size_MHz": 113, "highest_NQR_line_MHz": 57.4}, "Br2": {"Vzz_1e21_V_per_m2": -4.13, "asymmetry": 0.07, "isotope": "79Br", "quadrupole_coupling_size_MHz": 30.8, "highest_NQR_line_MHz": 15.4}, "Br3": {"Vzz_1e21_V_per_m2": 8.6, "asymmetry": 0.13, "isotope": "79Br", "quadrupole_coupling_size_MHz": 64.2, "highest_NQR_line_MHz": 32.2}, "Br4": {"Vzz_1e21_V_per_m2": -3.22, "asymmetry": 0.83, "isotope": "79Br", "quadrupole_coupling_size_MHz": 24.0, "highest_NQR_line_MHz": 13.3}, "Br5": {"Vzz_1e21_V_per_m2": 7.67, "asymmetry": 0.27, "isotope": "79Br", "quadrupole_coupling_size_MHz": 57.2, "highest_NQR_line_MHz": 29.0}}}, "ground_state": {"method": "r²SCAN+rVV10", "program": "dft", "energy_above_hull_meV_per_atom": 29, "magnetic_order": "none"}, "notes_on_the_results": {"notes": ["By Löwdin's projections, Cu's d orbitals hold 9.90 electrons, and dxy + dx²−y² − (dxz + dyz)/2 − dz² is 0.00, with z along the axis of Vzz. These counts move charge from anions to cations, so they compare only between sites with like neighbours, and to about 0.03 electron. A positive imbalance makes Vzz more positive, but uneven p orbitals, which aren't counted, often outweigh it.", "Where the asymmetry is near 1, Vzz's sign and axis say little."]}, "run_times": {"this_property": ["r²SCAN+rVV10 single point with electric field gradients (18 atoms, 80 k-points): 19 s on 16 vCPUs (Intel Xeon).", "r²SCAN+rVV10 single point (18 atoms, 80 k-points): 25 s on 16 vCPUs (Intel Xeon).", "Together these used 12 vCPU-minutes."]}}